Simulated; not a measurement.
{"formula": "Ca4P6O19", "space_group": "P-1", "property": "point defect", "of": {"defect": "N on O's site", "site": ["O", "2i", 0.3902, 0.7255, 0.7181]}, "method": {"name": "r²SCAN supercell at one k-point, searched from several starting structures in PBEsol, relaxed in VASP, given its energies by single points in our DFT code, corrected for its size, and set against HSE06's band edges", "program": "VASP 6.6.1 for the supercells' structures, with our DFT code for their energies, our DFT code for the band edges and the permittivity, and pydefect 0.10.1 for the correction", "known_error": "Twenty-four acceptors' levels were 0.26 eV from measured ones on average, and mostly too deep; formation energies were 0.5 eV off for Schottky and Frenkel pairs, nearly all in halides, and a like calculation of neutral oxygen vacancies was 0.8 eV off. All those tests but the oxygen vacancies' had VASP's energies for the supercells, and not our DFT code's. The cells weren't relaxed again in our DFT code, which would usually change the energies only slightly. A capture's relaxation and emission peak are more sensitive to that."}, "notes": ["Charges from +1 to −1 were calculated, in a supercell of 116 atoms whose images lie 11.3 Å apart. There, at one mean-value k-point, away from Γ, VASP relaxed eleven defect structures with PBEsol, and then, with r²SCAN, the best at each charge that the defect held. A relaxation stops, often at its first step in the second functional, once it is predicted to gain under 4 meV more in the first or 8 meV in the second, and that gain is counted. One that runs out of steps may have up to 50 meV left. The size correction (after Kumagai and Oba) uses a static permittivity of 6.1 to 10.7 by axis. Of three sites it is on the one that is lowest at a charge of −1, by 1.80 and 2.42 eV in PBEsol. Its other charges were started only there, and on another site its levels may differ. Of the 19 sites that O has, only three were calculated.", "The remaining notes are on the crystal's structure and ground state.", "The gap in r²SCAN is typically 20 to 30% too narrow, by our tests."], "caution": "Some of these results are doubtful; see the notes after them.", "structure": {"cell": {"a": 6.872, "b": 9.173, "c": 12.82, "alpha": 109.59, "beta": 99.91, "gamma": 91.63}, "sites": [["Ca", "2i", 0.0264, 0.1837, 0.1478], ["Ca", "2i", 0.0986, 0.6484, 0.3338], ["Ca", "2i", 0.1878, 0.0094, 0.6348], ["Ca", "2i", 0.3537, 0.8716, 0.1223], ["P", "2i", 0.125, 0.1875, 0.88], ["P", "2i", 0.2049, 0.6307, 0.6212], ["P", "2i", 0.2728, 0.0526, 0.3754], ["P", "2i", 0.2857, 0.4621, 0.0923], ["P", "2i", 0.3733, 0.3314, 0.5833], ["P", "2i", 0.465, 0.759, 0.8496], ["O", "2i", 0.0023, 0.1172, 0.9436], ["O", "2i", 0.0061, 0.7753, 0.2126], ["O", "2i", 0.0496, 0.5941, 0.6795], ["O", "2i", 0.1113, 0.0958, 0.2973], ["O", "2i", 0.1286, 0.4324, 0.1523], ["O", "2i", 0.1601, 0.7245, 0.5462], ["O", "2i", 0.1792, 0.9681, 0.4417], ["O", "2i", 0.2197, 0.2677, 0.6307], ["O", "2i", 0.2404, 0.35, 0.9652], ["O", "2i", 0.2891, 0.0892, 0.8369], ["O", "2i", 0.2887, 0.477, 0.5504], ["O", "2i", 0.3066, 0.8138, 0.9163], ["O", "2i", 0.3355, 0.6204, 0.0943], ["O", "2i", 0.3502, 0.1336, 0.1202], ["O", "2i", 0.3892, 0.2156, 0.4635], ["O", "2i", 0.3902, 0.7255, 0.7181], ["O", "2i", 0.4241, 0.6185, 0.3492], ["O", "2i", 0.4378, 0.9725, 0.3201], ["O", "2i", 0.4901, 0.4047, 0.1422]], "relaxed_in": "r²SCAN", "starting_structure": "a calculated one from the Materials Project"}, "values": {"host_band_gap_eV": 7.43, "stable_charges": [1, 0, -1], "transition_levels": [{"charges": "+1/0", "above_valence_band_eV": null, "below_conduction_band_eV": null}, {"charges": "0/-1", "above_valence_band_eV": 1.92, "below_conduction_band_eV": 5.52}], "formation_energy_with_fermi_level_at_valence_band_top_eV": {"+1": null, "0": 2.32, "-1": 4.24}, "formation_energy_with_fermi_level_in_mid_gap_eV": 0.52, "growth_for_these_energies": {"favours_the_defect": "most", "chemical_potentials_from_elements_at_0_K_eV": {"N": -1.03, "O": -3.19}, "in_equilibrium_with": ["N₂ gas at 1000 K and 1 bar", "elemental P", "solid Ca₂P₂O₇", "solid CaP₂O₆"]}, "unpaired_electrons": {"+1": null, "0": 1, "-1": 0}, "capture_of_a_carrier": {"charge_before": 0, "captures": "electron", "zero_phonon_line_eV": 5.52, "relaxation_energy_eV": 1.51, "mean_phonon_energy_meV": 88, "huang_rhys_factor": null, "classical_barrier_to_nonradiative_capture_eV": null, "emission_peak_if_radiative_eV": 4.01, "emission_width_at_300_K_eV": 0.89}}, "ground_state": {"method": "r²SCAN", "program": "our DFT code", "energy_above_hull_meV_per_atom": 1, "magnetic_order": "none"}, "notes_on_the_results": {"notes": ["Aligned by the mean electrostatic potential, HSE06's valence-band top lies 0.83 eV below r²SCAN's, and its conduction-band bottom 0.35 eV above r²SCAN's, whose gap is 6.26 eV with the supercell's settings. Unless it is said below, a deep level stays put while those edges move, so its depth changes by that edge's shift.", "The formation energies and levels are from single points in our DFT code with r²SCAN, at the same k-point, on the structures that VASP relaxed: the perfect cell's and the defect's at charges of +1, 0 and −1. The elements' energies are our DFT code's too, as the chemical potentials are. The structures, the spins, the orbitals that decide which states count and the relaxation that follows a capture are VASP's. So are r²SCAN's own gap and band edges above, and the energy by which the perfect crystal traps a carrier, which therefore compares only roughly with the energies here.", "At a charge of −1, it has 2 P at 1.58 Å, where O had 2 P at 1.60 Å, and lies 0.4 Å off the site. At a charge of 0, with one unpaired electron and 56% of the atoms' spin on one N, it has 2 P at 1.63 Å, where O had 2 P at 1.60 Å, and lies 0.5 Å off the site. At a charge of +1, it has 2 P at 1.61 Å, where O had 2 P at 1.60 Å, and lies 0.5 Å off the site.", "At a charge of 0 the defect can capture an electron from the conduction-band bottom, which frees 5.52 eV. The atoms then move, by 3.3 amu^½ Å in mass-weighted distance, and give 1.51 eV to phonons, so the emission peaks at 4.01 eV. Of that relaxation, 0.45 eV is the correction for the cell's size, mostly for the ions' polarisation beyond it. The motion and its forces are only those within the cell. By the forces that set off that motion, the phonons' mean energy is 88 meV. That makes the band 0.86 eV wide at half its height in the cold, and 0.89 eV at 300 K. The classical barrier to capture and the Huang–Rhys factor are too sensitive to the small forces that were left on the initial structure to be given. Any error in HSE06's gap passes into these energies. Stiff modes rule the phonons' mean energy, so a Huang–Rhys factor made from it would be a lower bound. The electron is taken from its band's edge, though by this method it first traps itself in this crystal, by 2.26 eV, which would lower the zero-phonon line by as much. In our tests in GaN, this method's emission peaks were 0.15 to 0.9 eV too low.", "N₂ and O₂ are taken as no richer than at 1000 K and 1 bar, and all else is at 0 K. With the Fermi level less than 3.20 eV below the conduction-band bottom its energy is below zero, so it would form until it had pushed the Fermi level back.", "The level (+1/0) lies inside r²SCAN's own valence band, and would leave the gap if it moved with that edge to HSE06's. By this method, the last hole at a charge of +1 is bound hardly more deeply, if at all, than one that traps itself in the perfect crystal, which gains 1.32 eV with its self-interaction avoided. So it may belong or pass to the host, and that charge may not be stable. Only the nearest neighbours are listed, so longer bonds may be left out. HSE06 often makes so wide a gap too narrow, by a few tenths of an eV or, in the widest, by over 2 eV, so levels may lie further from one edge or both than is given, and one just inside the true gap may be missed. The edges' error also passes into the formation energies of charged states, and of those with a shallow or localised carrier.", "With two or more holes, this defect may have a lower structure than the search found, since the atoms around it can then bond or move in more ways than were tried. So the values that this is likeliest to change aren't given, and the others are for the structures that were found."]}, "run_times": {"this_property": ["Our DFT code, r²SCAN single point (58 atoms, 18 k-points): 13 s on 16 vCPUs (AMD EPYC).", "Our DFT code, HSE06 single point with band energies (58 atoms, 12 k-points, bands at 1 k-point): 4.4 min on 32 vCPUs (AMD EPYC).", "Our DFT code, r²SCAN single point with band energies (58 atoms, 36 k-points, bands at 4 k-points): 26 s on 16 vCPUs (AMD EPYC).", "Our DFT code, r²SCAN DFPT Γ-point phonons, permittivity and Born charges with their ground state (58 atoms, 18 k-points, further k-points of its own for the field's response): 5.6 min on 16 vCPUs (AMD EPYC).", "pydefect, finite-size charge corrections, 12 runs: 2 to 3 s each on 4 vCPUs (AMD EPYC), summing to 30 s.", "Our DFT code, r²SCAN single point, 4 runs (116 atoms, 1 k-point): from 39 s (charged cell) to 3.2 min (spin-polarised) on 4 vCPUs (Intel Xeon), summing to 5.9 min.", "Its runs, timed or not, include those on the perfect crystal, and any on an element, but not those behind its hull of competing phases."]}}